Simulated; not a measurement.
{"formula": "Ag2Al2TeSe3", "space_group": "C2", "property": "point defect", "of": {"defect": "Ag vacancy"}, "method": {"name": "HSE06 supercell at one k-point, with the atoms held where r²SCAN+rVV10 left them after a search in PBEsol, and corrected for its size", "program": "VASP 6.6.1, with our DFT code for the band gap and the permittivities, and pydefect 0.10.1 for the correction"}, "notes": ["Charges from +1 to −1 were calculated, in a supercell of 48 atoms whose images lie 11.1 Å apart. There, at one mean-value k-point, away from Γ, VASP relaxed six defect structures with PBEsol, and then, with r²SCAN+rVV10, the best at each charge that the defect held. A relaxation stops, often at its first step in the second functional, once it is predicted to gain under 4 meV more in the first or 8 meV in the second, and that gain is counted. One that runs out of steps may have up to 50 meV left. The size correction (after Kumagai and Oba) uses a static permittivity of 8.4 to 8.9 by axis.", "A shallow level's depth isn't the hybrid's own, since the model takes its mass and permittivity from the study in r²SCAN.", "The remaining notes are on the crystal's structure and ground state.", "r²SCAN+rVV10 puts Cu's and Ag's filled d levels too high, so such a compound's gap is typically 0.6 to 1.1 eV too narrow, and can close."], "caution": "Some of these results are doubtful; see the notes after them.", "structure": {"cell": {"a": 12.573, "b": 6.013, "c": 6.137, "beta": 117.71}, "sites": [["Ag", "4c", 0.133, 0, 0.873], ["Al", "4c", 0.129, 0.5251, 0.3892], ["Te", "2a", 0, 0.2886, 0], ["Se", "2b", 0, 0.7369, 0.5], ["Se", "4c", 0.2495, 0.2697, 0.7107]], "relaxed_in": "r²SCAN+rVV10", "starting_structure": "a calculated one from the Open Quantum Materials Database"}, "values": {"host_band_gap_eV": 2.19, "stable_charges": [0, -1], "transition_levels": [{"charges": "0/-1", "above_valence_band_eV": 0.09, "below_conduction_band_eV": 2.1, "kind": "shallow acceptor"}]}, "ground_state": {"method": "r²SCAN+rVV10", "program": "our DFT code", "energy_above_hull_meV_per_atom": 29, "magnetic_order": "none"}, "notes_on_the_results": {"notes": ["VASP then ran HSE06 on two of the defect's structures and on the perfect cell, with the atoms held. Those are the states that were stable in r²SCAN or might become so, and the hybrid hasn't tested any other charge. The valence-band top is the perfect cell's highest level, moved by r²SCAN's step from its k-point to the true top, and the gap of 2.2 eV is HSE06's by our DFT code. These values leave out spin–orbit coupling, which narrows the ground state's gap by 0.06 eV.", "As the Fermi level rises through the gap, the defect's charge goes from 0 to −1. (0/−1) is shallow: no deeper state of its hole was found, and a hydrogen-like model with a calculated band mass of 0.5 free-electron masses binds it by roughly 0.09 eV. No positive state was found to be stable in the gap.", "Counting from the valence-band top, the study from r²SCAN+rVV10's energies, in the same gap, has (0/−1) shallow, about 0.09 eV from the valence-band top by a hydrogen-like model.", "At a charge of −1, its 3 nearest Se (at first 2.64 to 2.67 Å away) move about 0.15 Å inwards, and its nearest Te (at first 2.76 Å away) moves about 0.3 Å inwards.", "In HSE06 some of the charge is in a band at a charge of 0, so that state is left out.", "These further numbers aren't settled. A state at a charge of 0 isn't counted, since some of the charge is in a band. If it is counted, then by HSE06's own states, at 0 and −1, (0/−1) lies 0.16 eV above the valence-band top. The energy of so spread a hole depends on the cell. At its one k-point, the perfect crystal's highest filled level lies 0.15 eV below the valence-band top, and the hole gains up to 0.11 eV by exchange with itself."], "on_the_method": {"known_error": "This sort of defect wasn't checked systematically, but donors' levels deeper than 0.1 eV were 0.3 eV from measured ones on average, and anion vacancies' 0.5 eV."}}, "run_times": {"this_property": ["Our DFT code, r²SCAN single point, 2 runs (8 atoms): 8 s (50 k-points) and 30 s (200 k-points) on 4 vCPUs.", "Our DFT code, r²SCAN single point with band energies, 2 runs (8 atoms, 50 k-points): 9 s (bands at 5 k-points) and 18 s (bands at 106 k-points) on 4 vCPUs (AMD EPYC).", "Our DFT code, HSE06 single point with band energies (8 atoms, 50 k-points, bands at 3 k-points): 92 s on 16 vCPUs (AMD EPYC).", "Our DFT code, r²SCAN single point with band energies (8 atoms, 5×5×5 k-mesh, bands at 4 k-points): 18 s on 4 vCPUs (AMD EPYC).", "Our DFT code, r²SCAN DFPT Γ-point phonons, permittivity and Born charges with their ground state (8 atoms, 75 k-points, 7×7×7 k-mesh for the density and further k-points of its own for the field's response): 78 s on 16 vCPUs (AMD EPYC).", "pydefect, finite-size charge corrections, 6 runs: 2 to 4 s each on 4 vCPUs (AMD EPYC), summing to 21 s.", "Its runs, timed or not, include those on the perfect crystal, and the semilocal search for the defect's structures."]}}